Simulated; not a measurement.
{"step": "WF6* + SiCl3* → WF5* + SiCl3F*", "face": "tetragonal WSi₂(112)", "about": "Part of a network of reactions for the thermal atomic layer deposition of WSi2 on itself. The slab was cut from the crystal at rev-vdW-DF2's lattice (a = 3.226, c = 7.858 Å), and is 8.4 Å thick, with its lowest 57% of atoms held and Si outermost. In rev-vdW-DF2 it had the lowest surface energy of 19 endings of 9 low-index faces that aren't polar, each in its smallest cell, at chemical potentials midway between those of the film's equilibria with its two neighbouring solids. In rev-vdW-DF2's tests of this slab with Cl, CO and an adatom, a finer k-mesh than the energies' moved an energy of adsorption by up to 0.005 eV (0.3%), a wider cell (where the site was the same) by 0.04 eV (2.4%), and more held layers by 0.09 eV (5.5%), where the percentages are of those energies' mean size. Its outer atoms shift off their symmetric places, in patterns that lie within 0.02 eV a cell of one another. The film is taken to be this form of the crystal, though it may grow in another, or be amorphous.", "method": "Plane-wave PAW DFT in our DFT code. rev-vdW-DF2 made the structures and vibrations, from starts that learned potentials proposed, and r²SCAN+rVV10, optB88-vdW and RPBE are single points on those structures. optB88-vdW is close kin to rev-vdW-DF2, so their agreement shows little, and RPBE has no dispersion, so it binds large fragments too weakly. A star marks what is adsorbed. Each fragment is alone in its cell on a clean face, where a film that grows is crowded and rough. Energies are electronic, with no zero-point energy unless they say so. The slab is W32Si80, with its lowest 64 atoms held, in a cell of 1.66 nm² by 27.5 Å, with a dipole correction. Its k-mesh is 2×2 shifted for structures and 3×3 shifted for energies, which are extrapolated from a Gaussian smearing of 0.2 eV. Each energy had a search for lower electronic states. rev-vdW-DF2's also tested for a magnet, and the other methods have spin only where it found one. Wavenumbers are with the slab held still, so by the reduced mass the stretch of a bond to one of its atoms is too low, by up to about half where that atom is much the lighter. Reactants and products are each at their lowest found, and apart, from runs that aren't among those timed here. For a metal complex that any cycle doses, a whole silane, H2, O2, O3 and N2O, that is only among the forms in which it lands from the gas. Atoms count as bonded within 1.22 times the sum of their covalent radii plus 0.1 Å, and hollows of different stacking aren't told apart.", "search": "The learned potential PET-MAD began 18 scans and 40 guesses with the bonds half made, and refined the lowest, which it also tried at 24 other places. Another learned potential climbed from 32 copies of the lowest tops. DFT tried 2 of the lowest paths, and a lower one may exist. Moves between sites and conformers are taken to be faster than the step. One calculator jumped between all these structures, which is the likely cause of any warning on its trajectory's energy.", "known_errors": ["Against 15 barriers of small molecules on Ru, Rh, Ir and NiAl, derived from measurements (three are those of functionals that match molecular beams, one of them RPBE), the mean absolute error was 0.41 eV (46% of the mean size) in rev-vdW-DF2, 0.50 (55%) in r²SCAN+rVV10, 0.35 (39%) in optB88-vdW and 0.16 (18%) in RPBE. On average rev-vdW-DF2 put the 7 from the gas 0.56 eV (77%) too low, the 5 splittings on the surface 0.29 eV (31%) too low and the 3 recombinations 0.28 eV (22%) too high. In rev-vdW-DF2, 29 differences between them of over 0.2 eV (0.87 on average) were 58% off, and 86% had the right sign. So rev-vdW-DF2 missed our pass mark (0.2 eV and 25%, with differences under 50% off and 85% right in sign). RPBE met it. Trends between faces are barely tested. No measured case had a halogen, a precursor or a large ligand, or was on Mo or a silicide.", "In all 26 whole reactions that were checked against tabulated enthalpies (of metal halides, carbonyls and RuO₄), all four methods put the way from the gaseous precursor to the film too far uphill, by a mean 1.6 to 1.9 eV a molecule (47% to 57% of the mean size). Their spread doesn't show this error, and how it's shared among the steps is unknown.", "A random 162 steps were searched again on PET-MAD alone, about three times as hard and from another seed. In rev-vdW-DF2 its top was over 0.1 eV lower (about 14% of a typical barrier) in 24, and that much higher in 11. Only 10 of the lower ones were converged saddles that lead to the products, and those were at most 0.5 eV lower.", "As a test of the program alone, VASP made r²SCAN+rVV10 single points on the same structures for 1099 steps of smaller fragments without spin. Its barriers differed from our DFT code's by a mean 0.004 eV (0.6% of their mean size), and by at most 0.03."], "outcome": "The top is a saddle that was converged on DFT's forces, with a negative curvature along its mode. DFT relaxations from its two sides gave the structures before and after it. Those could stop at 0.05 eV/Å, so either may be a shelf and no true minimum.", "reaction_energy_eV": {"rev-vdW-DF2": 0.01, "r²SCAN+rVV10": 0.14, "optB88-vdW": 0.06, "RPBE": 0.17, "range": "0.16 eV, of values near zero (0.13 eV without RPBE)", "signs": "too near zero to tell"}, "in_rev-vdW-DF2": {"apart": {"WF6*": "F to 1 Si (×2)", "SiCl3*": "Si to 1 Si", "WF5*": "W to 1 Si and 1 W; F to 1 Si", "SiCl3F*": "no bond to the slab"}, "along_the_path": {"before": {"eV_against_the_top_on_the_structures_mesh": -0.62, "parting_W1–F3_Å": 1.87, "forming_F3–Si9_Å": 5.26, "bonded": "Si to 1 Si"}, "top": {"eV_against_the_top_on_the_structures_mesh": 0.0, "parting_W1–F3_Å": 1.91, "forming_F3–Si9_Å": 3.21, "bonded": "Si to 1 Si; Cl to 1 Si"}, "after": {"eV_against_the_top_on_the_structures_mesh": -1.31, "parting_W1–F3_Å": 3.08, "forming_F3–Si9_Å": 1.61, "bonded": "W to 1 Si; Si to 1 Si; Cl to 1 Si"}}, "at_the_top": {"bonds_to_the_slab_Å": {"Si9–Si(s)": [2.4], "Cl10–Si(s)": [2.44]}, "own_bonds_Å": {"W1–F2": 1.86, "W1–F3": 1.91, "W1–F4": 1.91, "W1–F5": 1.87, "W1–F6": 1.87, "W1–F7": 1.87, "Cl8–Si9": 2.06, "Si9–Cl10": 2.26, "Si9–Cl11": 2.08}, "bader_charge_e": -0.87, "bader_charges_e": {"W1": 3.16, "F2": -0.6, "F3": -0.66, "F4": -0.65, "F5": -0.57, "F6": -0.6, "F7": -0.57, "Cl8": -0.7, "Si9": 1.7, "Cl10": -0.67, "Cl11": -0.71}, "work_function_eV": {"clean": 4.64, "with_it": 5.33}, "largest_move_of_a_slab_atom_Å": 0.56, "wavenumbers_cm-1": "39i 14 20 26 38 47 55 58 69 84 91 104 137 143 163 170 182 201 223 233 237 298 310 343 347 488 534 542 562 626 629 648 665"}}, "notes": ["WF6* is taken as it lands from the gas, with no full bond from its W to the slab. A form with one may be much lower, and may be the one in which it lands on another face.", "SiCl3F* is taken as it lands from the gas, with no full bond from its Si to the slab. A form with one may be much lower, and may be the one in which it lands on another face.", "Whatever has over nine atoms other than H is in a wider cell than the rest. Each energy is taken against its own cell's clean slab.", "Past the top further bonds part, to give WF5* + SiCl2F* + Cl*, so the path doesn't end at the equation's products, and any backward rate follows only from detailed balance."], "run_times": ["a search for a fragment's poses with the learned potential PET-MAD (119 atoms): 1,240 s on 16 vCPUs (AMD EPYC).", "a search for a step's saddles with the learned potential PET-MAD (123 atoms): 4,630 s on 16 vCPUs (AMD EPYC).", "rev-vdW-DF2 search for a saddle and its ends in our DFT code, with the learned potential PET-MAD choosing the steps (123 atoms): 2,694 s on 16 vCPUs (AMD EPYC).", "rev-vdW-DF2 relaxation of a slab in our DFT code (112 atoms): 51 s on 16 vCPUs (AMD EPYC).", "rev-vdW-DF2 single point on a slab in our DFT code, with a search for lower electronic states, 3 runs (112 to 123 atoms): 35 to 536 s each on 16 vCPUs (AMD EPYC).", "r²SCAN+rVV10 single point on a slab in our DFT code, with a search for lower electronic states, 2 runs (112 to 123 atoms): 165 to 279 s each on 16 vCPUs (AMD EPYC).", "optB88-vdW single point on a slab in our DFT code, with a search for lower electronic states, 2 runs (112 to 123 atoms): 110 to 149 s each on 16 vCPUs (AMD EPYC).", "RPBE single point on a slab in our DFT code, with a search for lower electronic states, 2 runs (112 to 123 atoms): 62 to 89 s each on 16 vCPUs (AMD EPYC).", "searches for saddles and their ends with a learned potential, and not DFT (123 atoms): 37 s on one shared H100.", "rev-vdW-DF2 force constants of an adsorbate by finite differences in our DFT code, 2 runs (123 atoms): 940 to 1,062 s each on 16 vCPUs (AMD EPYC)."]}